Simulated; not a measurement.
{"material": "amorphous Si₈₀B₂₀ oxynitride with 72% N", "family": "silicate glasses and oxynitrides", "design": {"base": "Si", "second": "B", "second_percent": 20, "third": null, "third_percent": 0, "fourth": null, "fourth_percent": 0, "nitrogen": 72}, "nominal_atomic_percent": {"B": 8.34, "N": 41.96, "O": 16.32, "Si": 33.37}, "method": "One cell of this glass, which learned potentials quenched from the melt and DFT then relaxed. One cell's values scatter about the glass's. Springs kept the hot anions from pairing. So fast a quench leaves more disorder than a real glass has, and the composition may really crystallise or unmix. VASP then calculated the cells in r²SCAN+rVV10 at one k-point, without spin. A cell counts as relaxed if no force is over 0.15 eV/Å. A learned potential proposes how the ions follow a strain or a field, and directions in which it slides are pinned. That can leave one cell's modulus a fifth too high. The moduli are Voigt's averages, an upper bound. Neighbours are counted within 1.32 times the cation's usual distance to its three nearest anions, and their means are over the cations. The mean bond length averages each kind of bond's median. The formation energy is from the elements' crystals and molecules, whose runs had their own cutoff and k-meshes, with no correction. The electrons' responses are plain r²SCAN's. The spectrum is of independent electrons on a finer mesh, with the empty bands raised by HSE06's shift. Tauc's line is fitted where α is 30,000 to 200,000 per cm, and no gap is given where it ends well below the cells' lowest transitions. The index is at 633 nm, from ε∞ in a finite field, with that spectrum's dispersion.", "check_against_measurements": {"summary": "Against measurements on dense films and bulk glasses of oxides and oxynitrides, this method's mean error, and its root-mean-square error in a change, were: density 1% low and 5% (45 cases); Young's modulus 18% low and 21% (29 cases); index 1% high and 3% (34 cases); dielectric constant κ 3% low and 37% (76 cases); Tauc gap 13% low and 23% (31 cases, and 1 with no value). Over amorphous materials of all sorts, they were 1% high and 2% for 50 bond lengths, and 1% high and 13% for 53 coordination numbers. No formation energy or thermal conductivity was compared.", "properties": {"density": {"bar": "met", "least_change_taken_as_resolved": "12%"}, "Young's modulus": {"bar": "missed, with an error in a change of 21% (23% among films), against a bar of 11% and 64% for predicting no change", "least_change_taken_as_resolved": "26%"}, "refractive index": {"bar": "missed, with an error in a change of 4.1% among films, against a bar of 3.5% and 19% for predicting no change", "least_change_taken_as_resolved": "7%"}, "dielectric constant κ": {"bar": "missed, with an error in a change of 37% (45% among films), against a bar of 15% and 90% for predicting no change", "least_change_taken_as_resolved": "45%"}, "Tauc gap": {"bar": "missed, with an error in a change of 23%, against a bar of 9% and 39% for predicting no change", "least_change_taken_as_resolved": "26%"}, "mean bond length": {"bar": "missed, with an error in a change of 2.7% among films, against a bar of 2% and 22% for predicting no change", "least_change_taken_as_resolved": "4%"}, "mean coordination number": {"bar": "missed, with an error in a change of 13% (15% among films), against a bar of 10% and 69% for predicting no change", "least_change_taken_as_resolved": "17%"}}}, "atoms_in_the_cell": {"B": 8, "N": 42, "O": 17, "Si": 34}, "density_g_per_cm3": 2.85, "youngs_modulus_gpa": 200.906, "mean_coordination": 3.81, "mean_bond_length_angstrom": 1.674, "formation_energy_ev_per_atom": -1.461, "static_dielectric_constant": 7.576, "refractive_index": 1.907, "tauc_gap_ev": 4.174, "bulk_modulus_gpa": 132.828, "shear_modulus_gpa": 80.497, "electronic_dielectric_constant": 3.542, "hse06_gap_between_levels_at_gamma_ev": 4.294, "failures": [], "structure_from_the_learned_potential": {"cubic_cell_side_angstrom": 10.366, "positions_angstrom": {"B": [[0.605, 3.228, 6.881], [6.285, 6.566, 7.718], [9.079, 1.591, 6.206], [4.921, 1.075, 8.135], [4.733, 7.218, 6.06], [1.501, 6.75, 2.961], [5.691, 0.3, 5.961], [3.508, 5.488, 1.731]], "N": [[0.971, 7.255, 7.486], [4.982, 9.393, 2.664], [6.032, 1.926, 8.547], [7.485, 3.443, 6.295], [6.352, 9.633, 5.164], [8.536, 3.493, 8.716], [8.214, 5.512, 4.738], [5.229, 5.218, 4.099], [4.288, 7.631, 4.707], [2.822, 1.002, 5.998], [8.421, 1.036, 7.405], [3.891, 7.767, 7.088], [4.371, 8.653, 9.506], [5.189, 10.338, 7.254], [1.46, 7.988, 10.17], [0.611, 5.841, 3.702], [0.098, 2.039, 6.301], [9.3, 1.397, 2.356], [6.873, 7.598, 3.916], [2.66, 5.829, 5.597], [0.505, 10.029, 7.095], [5.238, 0.368, 0.621], [3.62, 1.076, 8.87], [0.657, 0.324, 4.315], [0.1, 4.484, 6.206], [8.158, 5.981, 7.585], [3.627, 1.559, 3.18], [1.184, 8.196, 2.61], [8.395, 1.512, 4.909], [2.694, 10.131, 1.053], [8.863, 8.272, 6.088], [3.98, 5.714, 0.403], [6.582, 8.051, 7.922], [5.44, 1.663, 5.412], [2.876, 6.25, 2.765], [1.441, 8.292, 5.352], [7.919, 1.362, 0.08], [3.916, 4.053, 2.064], [6.156, 7.562, 0.816], [9.335, 8.625, 8.681], [5.858, 6.386, 6.295], [2.545, 3.465, 4.53]], "O": [[1.613, 3.166, 7.834], [8.881, 9.461, 3.778], [1.274, 2.889, 2.279], [6.499, 2.993, 3.412], [10.218, 1.139, 9.3], [6.53, 5.082, 1.899], [10.124, 9.782, 0.957], [4.064, 3.783, 8.709], [2.682, 3.037, 0.06], [5.543, 3.089, 0.47], [7.58, 9.636, 1.596], [9.294, 3.987, 2.924], [5.507, 6.12, 8.791], [8.683, 6.502, 2.169], [9.925, 3.26, 0.492], [7.754, 5.695, 10.222], [10.138, 5.903, 9.404]], "Si": [[8.683, 4.806, 6.22], [0.194, 8.461, 6.55], [2.844, 2.688, 8.816], [2.354, 7.275, 6.487], [9.192, 2.338, 9.776], [9.654, 0.014, 8.22], [3.982, 0.304, 2.115], [6.907, 2.44, 4.902], [7.461, 2.477, 7.746], [1.058, 9.092, 3.997], [2.735, 3.013, 2.897], [9.283, 5.548, 3.361], [0.391, 7.419, 9.094], [6.056, 9.215, 1.322], [7.823, 8.757, 4.815], [8.204, 7.837, 7.627], [8.712, 5.217, 9.054], [5.565, 4.19, 2.801], [1.414, 4.802, 5.028], [3.673, 1.913, 4.966], [7.32, 6.323, 1.259], [10.063, 2.89, 2.051], [9.391, 0.66, 3.851], [5.479, 8.616, 4.07], [1.243, 9.026, 1.022], [6.217, 1.721, 10.264], [4.126, 3.949, 0.036], [8.767, 0.279, 1.183], [4.91, 7.008, 10.052], [1.216, 0.767, 5.975], [3.718, 10.16, 10.028], [3.744, 6.084, 4.258], [5.018, 8.767, 7.906], [6.588, 6.115, 4.75]]}}, "structure_relaxed_by_dft": {"cubic_cell_side_angstrom": 10.347, "positions_angstrom": {"B": [[0.6, 3.229, 6.883], [6.27, 6.533, 7.696], [9.067, 1.605, 6.187], [4.886, 1.085, 8.098], [4.727, 7.181, 6.05], [1.502, 6.738, 2.965], [5.688, 0.293, 5.954], [3.512, 5.486, 1.733]], "N": [[0.981, 7.246, 7.49], [4.954, 9.37, 2.654], [6.002, 1.924, 8.53], [7.463, 3.44, 6.269], [6.339, 9.616, 5.146], [8.51, 3.491, 8.694], [8.203, 5.512, 4.725], [5.226, 5.186, 4.078], [4.281, 7.598, 4.701], [2.827, 0.992, 6.001], [8.395, 1.04, 7.381], [3.893, 7.742, 7.073], [4.361, 8.636, 9.496], [5.187, 10.322, 7.244], [1.468, 7.943, 10.173], [0.611, 5.839, 3.714], [0.099, 2.047, 6.298], [9.309, 1.393, 2.331], [6.854, 7.583, 3.885], [2.654, 5.814, 5.606], [0.494, 10.017, 7.086], [5.215, 0.372, 0.613], [3.59, 1.077, 8.839], [0.653, 0.311, 4.327], [0.091, 4.477, 6.196], [8.132, 5.965, 7.564], [3.617, 1.556, 3.18], [1.203, 8.183, 2.612], [8.391, 1.516, 4.891], [2.675, 10.126, 1.048], [8.843, 8.246, 6.062], [3.971, 5.713, 0.407], [6.571, 8.027, 7.903], [5.43, 1.665, 5.41], [2.862, 6.209, 2.773], [1.442, 8.273, 5.358], [7.901, 1.368, 0.075], [3.922, 4.043, 2.056], [6.143, 7.547, 0.816], [9.329, 8.606, 8.653], [5.845, 6.345, 6.279], [2.581, 3.462, 4.539]], "O": [[1.605, 3.178, 7.842], [8.837, 9.457, 3.742], [1.265, 2.929, 2.321], [6.495, 2.96, 3.377], [10.204, 1.143, 9.287], [6.551, 5.071, 1.901], [10.102, 9.739, 0.949], [4.046, 3.788, 8.71], [2.665, 3.033, 0.083], [5.544, 3.093, 0.479], [7.554, 9.624, 1.571], [9.266, 3.994, 2.91], [5.505, 6.096, 8.783], [8.696, 6.514, 2.158], [9.914, 3.271, 0.483], [7.747, 5.699, 10.204], [10.126, 5.869, 9.378]], "Si": [[8.663, 4.8, 6.206], [0.187, 8.444, 6.55], [2.828, 2.686, 8.819], [2.351, 7.265, 6.483], [9.176, 2.344, 9.755], [9.625, 0.024, 8.201], [3.97, 0.309, 2.104], [6.901, 2.428, 4.88], [7.424, 2.473, 7.724], [1.089, 9.075, 3.998], [2.744, 3.018, 2.896], [9.275, 5.554, 3.358], [0.398, 7.389, 9.09], [6.032, 9.195, 1.314], [7.805, 8.738, 4.786], [8.188, 7.821, 7.606], [8.689, 5.204, 9.034], [5.569, 4.169, 2.774], [1.414, 4.794, 5.025], [3.67, 1.921, 4.97], [7.32, 6.327, 1.265], [10.042, 2.899, 2.043], [9.38, 0.658, 3.831], [5.457, 8.597, 4.061], [1.244, 9.003, 1.028], [6.2, 1.722, 10.24], [4.115, 3.952, 0.056], [8.754, 0.275, 1.168], [4.899, 6.994, 10.031], [1.214, 0.772, 5.978], [3.689, 10.142, 9.999], [3.74, 6.042, 4.262], [5.009, 8.752, 7.893], [6.573, 6.098, 4.726]]}}, "run_times": ["melt and quench on the learned potential PET-MAD-S 1.6 (with VASP's single points, to correct its pressure), 6 runs (98 to 103 atoms): 6,531 to 7,453 s each on 4 vCPUs (AMD EPYC).", "r²SCAN+rVV10 relaxation in VASP, 6 runs (98 to 103 atoms): 173 to 989 s each on 16 vCPUs (AMD EPYC, Intel Xeon).", "r²SCAN response to a field in VASP, 4 runs (98 to 103 atoms): 628 to 1,285 s each on 16 vCPUs (AMD EPYC).", "r²SCAN+rVV10 force constants in VASP, 4 runs (98 to 103 atoms): 352 to 701 s each on 16 vCPUs (AMD EPYC, Intel Xeon).", "r²SCAN+rVV10 elastic constants in VASP, 6 runs (98 to 103 atoms): 517 to 2,594 s each on 16 vCPUs (AMD EPYC, Intel Xeon).", "HSE06 levels in VASP, 4 runs (98 to 103 atoms): 84 to 173 s each on 16 vCPUs (AMD EPYC, Intel Xeon).", "r²SCAN optical spectrum in VASP, 4 runs (98 to 103 atoms): 356 to 730 s each on 16 vCPUs (AMD EPYC, Intel Xeon)."]}